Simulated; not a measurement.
{"material": "ZrO2 with Lu on 6.25% of the cation sites and Nb on 6.25% of the cation sites, stress-free", "series": ["Fluorite oxides with 2 Lu on cation sites and 2 Nb on cation sites, in a cell of 32 formula units, stress-free: the host changes", "ZrO2 with 2 X on cation sites and 2 Nb on cation sites, in a cell of 32 formula units, stress-free: the element X changes", "ZrO2 with n Lu on cation sites and n Nb on cation sites, in a cell of 32 formula units, stress-free: the number n changes"], "method": "Plane-wave PAW DFT in our DFT code, with static nuclei, in a neutral periodic cell of 32 formula units, Zr28Lu2Nb2O64. Structures were searched with the learned potential PET-MAD, which also proposed the steps, and relaxed on r²SCAN+rVV10's forces at the k-point (¼, ¼, ¼). Values in r²SCAN, PBEsol and LDA are each relaxed again in that functional, on its own lattice, and HSE06's are single points on the r²SCAN+rVV10 structures. Energies, gaps and charges are taken on four k-points that include Γ, after a search for lower electronic states, which also tries spin in the main method, and in the others if the gap is narrow. A gap is between the last filled and the first empty level there, a defect's included. The smooth cutoff is centred at 570 eV, or 510 eV in HSE06. The cell's edges are free and its angles held. The polar phase's long axis is a, its polar and spacer layers alternate along b, and its polar axis is c. Space groups are those of the pure oxides. The starting state was tested for a plateau by relaxing its atoms further, towards 0.001 eV/Å, and then its cell if they moved, and any fall of over 0.5 meV per formula unit was kept. The reversed states and any minimum on a route weren't tested so. The cations are in one fixed quasi-random arrangement. Coordinations are Hoppe's effective ones, with their weighted bond lengths. The dopants' and vacancies' sites aren't searched again in the reversed state, so it can differ in energy. Uniform reversal is a climbing elastic band on which the rows of anions along c are held in step, as is the ions' net shift along a and b. The atoms are otherwise free. A barrier is its top over the starting state. That top wasn't tested for a second unstable direction, so a lower way may lie beside it. The polarisation is half the charge that a reversal moves along c, by Berry phases. Those phases, and the images' and the reversed state's energies, are at (¼, ¼, ¼). The steepest slope is the field along c at which the band's own path would run downhill throughout. Nothing is relaxed in a field, so it only estimates the intrinsic coercive field. Real films switch by nuclei and moving walls, at lower fields. The free path holds no atoms, and its barrier depends on the cell's size. It was searched with PET-MAD, on which its way between the saddles rests. The other methods have only the saddle that is highest in the main one.", "known_errors": ["The checks against measurements give mean differences, for r²SCAN+rVV10 unless another method is named. Our marks were set beforehand. A value's is in brackets, and changes between compositions or stresses have to be within 50% of their size, with 80% going the right way.", "The polarisation by the tetragonal route, against spontaneous ones inferred from Y-doped HfO2 films: 12% off on 3 values (mark 20%). This met our marks.", "That polarisation, against √3 times the remanent one of (111) HfO2 films with Ce, Y or Zr: 2.1 times as large on 5 values (mark 20%); the changes are 46% off; 2 of 2 go the right way. This missed our marks. A remanent value counts only the part of a film that is polar and switches.", "The steepest slope of a uniform reversal's energy against its polarisation, on the route where it's least, against the coercive fields along c of (111) HfO2 films with Ce, Y or Zr: 7.7 times as large on 5 values (mark 50%). This missed our marks. Films switch by nuclei and moving walls.", "Barriers have no measured values. Other dopants weren't checked, nor the effects of vacancies or strain.", "VASP's r²SCAN+rVV10 differs by 4% on 22 barriers (of 74 meV per formula unit on average).", "In undoped crystals, on 24 barriers (of 106 meV per formula unit on average), the differences from the RPA are 5% for r²SCAN+rVV10, 7% for r²SCAN, 5% for PBEsol, 9% for LDA and 12% for HSE06.", "The free path is searched twice, the second time harder, and the lower sound one is kept. ", "Our DFT code warns that the Berry phases' mesh is coarse, but 2×2×4 k-points changed 15 polarisations by 0.3% at most.", "Another quasi-random arrangement of the dopants changed 48 uniform barriers by 11% on average, and 37 meV per formula unit at most."], "doubts": ["Some of these results are doubtful; see the notes after them."], "starting_state": {"r²SCAN+rVV10": {"a_b_c_A": [5.27, 5.06, 5.084], "volume_per_cation_site_A3": 33.9, "by_element": {"Lu": {"coordination": 6.8, "bond_A": 2.229, "bader_charge_e": 2.22}, "Zr": {"coordination": 6.7, "bond_A": 2.145, "bader_charge_e": 2.69}, "Nb": {"coordination": 6.4, "bond_A": 2.043, "bader_charge_e": 2.88}, "O": {"coordination": 3.4, "bond_A": 2.139, "bader_charge_e": -1.34}}, "mean_anion_shifts_from_fluorite_A": {"tetragonal_along_a": 0.358, "polar_along_c": 0.287, "antipolar_along_c": 0.278}}, "gap_eV": {"r²SCAN+rVV10": 3.58, "HSE06": 4.69}}, "uniform_reversal": {"by the tetragonal structure": {"motion": "The threefold oxygens go back through their fluorite sites, and the same layers end polar.", "barrier_meV_per_formula_unit": {"r²SCAN+rVV10": 35.8, "r²SCAN": 33.8, "PBEsol": 35.8, "LDA": 34.8, "HSE06": 32.4}, "polarisation_uC_per_cm2": {"r²SCAN+rVV10": 53.7, "r²SCAN": 51.5, "PBEsol": 54.5, "LDA": 56.6}, "steepest_slope_as_a_field_there_and_back_MV_per_cm": {"r²SCAN+rVV10": [9.7, 9.7], "r²SCAN": [9.1, 9.0], "PBEsol": [10.1, 9.8], "LDA": [10.2, 10.5]}, "reversed_state's_energy_meV_per_formula_unit": {"r²SCAN+rVV10": -2.2, "r²SCAN": -2.2, "PBEsol": -2.2, "LDA": -2.2}, "r²SCAN+rVV10": {"tetragonal_minimum": "yes", "anions'_mean_travel_against_the_cations_A": 0.575, "effective_charge_of_an_anion_over_that_travel_e": -1.98, "images": {"charge_switched_uC_per_cm2": [0.0, 7.6, 14.8, 21.9, 28.1, 40.4, 53.9, 66.7, 78.8, 85.3, 92.6, 99.9, 107.5], "energy_meV_per_formula_unit": [0.0, 6.8, 21.1, 32.7, 35.8, 26.4, 17.2, 25.2, 34.3, 30.8, 18.4, 4.3, -2.2], "largest_force_left_eV_per_A": 0.04}}, "top": {"r²SCAN+rVV10": {"a_b_c_A": [5.25, 5.091, 5.095], "volume_per_cation_site_A3": 34.04, "by_element": {"Lu": {"coordination": 6.9, "bond_A": 2.249, "bader_charge_e": 2.23}, "Zr": {"coordination": 6.3, "bond_A": 2.136, "bader_charge_e": 2.69}, "Nb": {"coordination": 5.0, "bond_A": 1.973, "bader_charge_e": 2.86}, "O": {"coordination": 3.1, "bond_A": 2.128, "bader_charge_e": -1.34}}, "mean_anion_shifts_from_fluorite_A": {"tetragonal_along_a": 0.31, "polar_along_c": 0.129, "antipolar_along_c": 0.098}}, "gap_eV": {"r²SCAN+rVV10": 3.71, "HSE06": 4.85}}}, "with the layers changing roles": {"motion": "The spacer layers turn polar as the polar ones turn into spacers. Halfway is the Pbcn structure, or the tetragonal one where the antipolar shift vanishes.", "barrier_meV_per_formula_unit": {"r²SCAN+rVV10": 99.1, "r²SCAN": 68.7, "PBEsol": 97.7, "HSE06": 48.6}, "HSE06_along_the_band": {"about": "The r²SCAN+rVV10 top is image 6, where the start is 0. HSE06 was run on each inner image whose r²SCAN+rVV10 energy over the start is positive and exceeds 80% of HSE06's at that top, and its highest counts as its top. Its own path wasn't relaxed.", "energy_by_image_meV_per_formula_unit": {"2": 27.3, "3": 46.2, "4": 48.6, "5": 37.1, "6": 34.2, "7": 36.1, "8": 47.7, "9": 46.0, "10": 27.2}}, "another_way": "In r²SCAN+rVV10 this band keeps an antipolar shift halfway, as the Pbcn structure does. A second band to the same state, begun by the tetragonal structure, has a barrier of 37.7 meV per formula unit. So this route's other values aren't for the lowest way to that state.", "polarisation_uC_per_cm2": {"r²SCAN+rVV10": 53.7, "r²SCAN": 51.6, "PBEsol": 54.5, "LDA": 56.7}, "steepest_slope_as_a_field_there_and_back_MV_per_cm": {"r²SCAN+rVV10": [14.5, 14.6], "r²SCAN": [11.4, 11.7], "PBEsol": [14.1, 14.5]}, "reversed_state's_energy_meV_per_formula_unit": {"r²SCAN+rVV10": -1.0, "r²SCAN": -1.0, "PBEsol": -1.0, "LDA": -0.8}, "no_field": "In LDA the band takes another way, or is too irregular for one.", "antipolar_shift_near_halfway_A": {"r²SCAN+rVV10": 0.34, "r²SCAN": 0.37, "PBEsol": 0.34, "LDA": 0.0}, "r²SCAN+rVV10": {"anions'_mean_travel_against_the_cations_A": 0.574, "effective_charge_of_an_anion_over_that_travel_e": -1.98, "images": {"charge_switched_uC_per_cm2": [0.0, 11.0, 23.9, 35.4, 44.8, 53.8, 53.3, 54.0, 62.3, 72.2, 83.7, 96.6, 107.4], "energy_meV_per_formula_unit": [0.0, 12.0, 45.0, 78.2, 95.4, 99.0, 99.2, 99.1, 95.7, 78.1, 44.8, 10.9, -1.0], "largest_force_left_eV_per_A": 0.04}}, "top": {"r²SCAN+rVV10": {"a_b_c_A": [5.653, 5.008, 5.193], "volume_per_cation_site_A3": 36.75, "by_element": {"Lu": {"coordination": 5.9, "bond_A": 2.189, "bader_charge_e": 2.23}, "Zr": {"coordination": 5.7, "bond_A": 2.094, "bader_charge_e": 2.7}, "Nb": {"coordination": 5.5, "bond_A": 1.979, "bader_charge_e": 2.9}, "O": {"coordination": 2.8, "bond_A": 2.088, "bader_charge_e": -1.34}}, "mean_anion_shifts_from_fluorite_A": {"tetragonal_along_a": 0.543, "polar_along_c": 0.002, "antipolar_along_c": 0.348}}, "gap_eV": {"r²SCAN+rVV10": 4.02, "HSE06": 5.17}}}, "across the cation planes": {"motion": "The threefold oxygens go on through a plane of cations, by the Pbcm structure. That moves charge the opposite way to the other two routes.", "barrier_meV_per_formula_unit": {"r²SCAN+rVV10": 124.7, "r²SCAN": 137.2, "PBEsol": 129.9, "LDA": 127.2, "HSE06": 157.1}, "polarisation_uC_per_cm2": {"r²SCAN+rVV10": 66.4, "r²SCAN": 67.9, "PBEsol": 66.2, "LDA": 65.9}, "steepest_slope_as_a_field_there_and_back_MV_per_cm": {"r²SCAN+rVV10": [13.7, 13.7], "r²SCAN": [14.6, 14.5], "PBEsol": [14.4, 14.4], "LDA": [14.5, 14.7]}, "reversed_state's_energy_meV_per_formula_unit": {"r²SCAN+rVV10": 0.4, "r²SCAN": 0.4, "PBEsol": 0.3, "LDA": 0.2}, "r²SCAN+rVV10": {"anions'_mean_travel_against_the_cations_A": 0.697, "effective_charge_of_an_anion_over_that_travel_e": -2.02, "images": {"charge_switched_uC_per_cm2": [0.0, 8.8, 18.9, 31.8, 48.0, 66.2, 83.9, 100.0, 113.6, 124.3, 132.9], "energy_meV_per_formula_unit": [0.0, 7.9, 31.7, 68.9, 107.8, 124.5, 109.0, 72.2, 33.0, 8.0, 0.4], "largest_force_left_eV_per_A": 0.05}}, "top": {"r²SCAN+rVV10": {"a_b_c_A": [5.293, 5.006, 4.992], "volume_per_cation_site_A3": 33.07, "by_element": {"Lu": {"coordination": 6.4, "bond_A": 2.226, "bader_charge_e": 2.21}, "Zr": {"coordination": 6.2, "bond_A": 2.13, "bader_charge_e": 2.68}, "Nb": {"coordination": 5.7, "bond_A": 1.997, "bader_charge_e": 2.86}, "O": {"coordination": 3.0, "bond_A": 2.109, "bader_charge_e": -1.33}}, "mean_anion_shifts_from_fluorite_A": {"tetragonal_along_a": 0.37, "polar_along_c": 0.623, "antipolar_along_c": 0.622}}, "gap_eV": {"r²SCAN+rVV10": 3.7, "HSE06": 4.75}}}}, "easiest_uniform_route": {"r²SCAN+rVV10": "by the tetragonal structure or with the layers changing roles (within 2 meV)", "note": "r²SCAN+rVV10 counts the second band with the layers changing roles. The other methods have only the first bands."}, "lowest_free_path_found": {"search": "PET-MAD relaxed 14 paths, towards 3 reversed states. The one that was kept, by its r²SCAN+rVV10 top, began as the route by the tetragonal structure, taken as a moving front. It has 2 high summits in PET-MAD, of which r²SCAN+rVV10 refined 1. No path began from the second, lower band with the layers changing roles, which might have led to a lower one.", "barrier_meV_per_formula_unit": {"r²SCAN+rVV10": 33.2, "r²SCAN": 31.4, "PBEsol": 33.4, "LDA": 31.6, "HSE06": 29.8}, "note": "Its rows of oxygen are in step at its top, as at a saddle of uniform reversal, though a single atom can lead the motion there. That top is lower than the bands above found.", "r²SCAN+rVV10": {"barrier_eV_per_cell": 1.06, "rows_of_oxygen_at_the_top": {"under a fifth of the way": 0, "on their way": 8, "over four fifths of the way": 0}}, "top": {"r²SCAN+rVV10": {"a_b_c_A": [5.248, 5.089, 5.096], "volume_per_cation_site_A3": 34.03, "by_element": {"Lu": {"coordination": 6.9, "bond_A": 2.249, "bader_charge_e": 2.23}, "Zr": {"coordination": 6.4, "bond_A": 2.138, "bader_charge_e": 2.69}, "Nb": {"coordination": 5.2, "bond_A": 1.98, "bader_charge_e": 2.87}, "O": {"coordination": 3.1, "bond_A": 2.13, "bader_charge_e": -1.34}}, "mean_anion_shifts_from_fluorite_A": {"tetragonal_along_a": 0.31, "polar_along_c": 0.132, "antipolar_along_c": 0.103}}, "gap_eV": {"r²SCAN+rVV10": 3.74, "HSE06": 4.86}}}, "changes": {"from": "ZrO2, stress-free", "the barrier to uniform reversal by the tetragonal structure, in meV per formula unit": {"r²SCAN+rVV10": -6.4, "r²SCAN": -7.0, "PBEsol": -5.7, "LDA": -4.2, "HSE06": -8.7, "methods_agree_on_the_sign": "yes"}, "the barrier to uniform reversal with the layers changing roles, in meV per formula unit": {"r²SCAN+rVV10": -10.0, "r²SCAN": -10.5, "PBEsol": -10.3, "HSE06": -10.9, "methods_agree_on_the_sign": "yes among these, but there is no value in LDA", "note": "The other case's record lists a doubt on this."}, "the barrier to uniform reversal across the cation planes, in meV per formula unit": {"r²SCAN+rVV10": -4.4, "r²SCAN": -5.2, "PBEsol": -4.9, "LDA": -3.5, "HSE06": -6.7, "methods_agree_on_the_sign": "yes"}, "the barrier on the lowest free path found, in meV per formula unit": {"r²SCAN+rVV10": -9.0, "r²SCAN": -9.4, "PBEsol": -8.2, "LDA": -6.7, "HSE06": -11.1, "methods_agree_on_the_sign": "yes"}, "the polarisation that reverses by the tetragonal structure, in μC/cm²": {"r²SCAN+rVV10": 0.0, "r²SCAN": -0.2, "PBEsol": 0.0, "LDA": 0.2, "methods_agree_on_the_sign": "too close to tell"}, "the polarisation that reverses across the cation planes, in μC/cm²": {"r²SCAN+rVV10": -0.1, "r²SCAN": 0.1, "PBEsol": 0.0, "LDA": -0.2, "methods_agree_on_the_sign": "too close to tell"}}, "r²SCAN+rVV10_structure_at_the_top_by_the_tetragonal_structure": {"cell_A": [[10.499, 0.0, 0.0], [0.0, 10.183, 0.0], [0.0, 0.0, 10.19]], "fractional_positions": {"Lu": "0.0074 0.0028 0.0143; 0.5097 0.4972 0.5136", "Zr": "0.0081 0.0065 0.5098; 0.9915 0.2479 0.2598; 0.9986 0.2463 0.7604; 0.0020 0.5021 0.0108; 0.0059 0.5031 0.5111; 0.9937 0.7493 0.2629; 0.9911 0.7485 0.7626; 0.2440 0.0036 0.2569; 0.2415 0.0018 0.7585; 0.2568 0.2413 0.0051; 0.2593 0.2475 0.5098; 0.2412 0.5025 0.7613; 0.2574 0.7488 0.0119; 0.2542 0.7462 0.5080; 0.5073 0.0035 0.0129; 0.5053 0.0013 0.5073; 0.4953 0.2482 0.2639; 0.4936 0.2439 0.7597; 0.5063 0.5066 0.0082; 0.4985 0.7457 0.2590; 0.7431 0.0079 0.2607; 0.7486 0.0021 0.7658; 0.7576 0.2472 0.0089; 0.7576 0.2469 0.5154; 0.7403 0.5051 0.2591; 0.7461 0.5011 0.7597; 0.7606 0.7534 0.0115; 0.7573 0.7432 0.5083", "Nb": "0.2416 0.5033 0.2586; 0.4900 0.7447 0.7561", "O": "0.1461 0.1364 0.1422; 0.1052 0.1396 0.3903; 0.1473 0.1297 0.6368; 0.1131 0.1385 0.8866; 0.0833 0.3941 0.1602; 0.1683 0.3961 0.3977; 0.0956 0.3817 0.6466; 0.1604 0.3890 0.9054; 0.1536 0.6259 0.1440; 0.1027 0.6359 0.3907; 0.1468 0.6309 0.6395; 0.0998 0.6342 0.8932; 0.1012 0.8774 0.1600; 0.1647 0.8938 0.4106; 0.0837 0.8887 0.6580; 0.1658 0.8846 0.9036; 0.3946 0.1286 0.1364; 0.3545 0.1051 0.3915; 0.3958 0.1186 0.6368; 0.3574 0.1072 0.8895; 0.3264 0.3732 0.1614; 0.4099 0.3458 0.4105; 0.3425 0.3655 0.6590; 0.4138 0.3539 0.9138; 0.3961 0.6215 0.1396; 0.3450 0.6063 0.3840; 0.3968 0.6263 0.6447; 0.3509 0.6117 0.8918; 0.3488 0.8751 0.1431; 0.4131 0.8504 0.4071; 0.3354 0.8610 0.6549; 0.4198 0.8512 0.8988; 0.6433 0.1335 0.1347; 0.6030 0.1294 0.3844; 0.6472 0.1187 0.6330; 0.6057 0.1385 0.8876; 0.5786 0.3952 0.1626; 0.6655 0.3825 0.4034; 0.6011 0.3754 0.6631; 0.6645 0.4018 0.9176; 0.6465 0.6327 0.1303; 0.6082 0.6357 0.3824; 0.6467 0.6318 0.6402; 0.5948 0.6445 0.8809; 0.5922 0.8899 0.1614; 0.6633 0.8919 0.4142; 0.5771 0.8789 0.6669; 0.6638 0.9001 0.9175; 0.8884 0.1242 0.1427; 0.8541 0.1151 0.3927; 0.8988 0.1180 0.6405; 0.8557 0.1227 0.8857; 0.8362 0.3681 0.1527; 0.9160 0.3587 0.4089; 0.8458 0.3646 0.6543; 0.9115 0.3636 0.9025; 0.8985 0.6230 0.1380; 0.8547 0.6129 0.3887; 0.8972 0.6168 0.6389; 0.8490 0.6171 0.8903; 0.8427 0.8661 0.1589; 0.9141 0.8587 0.4107; 0.8308 0.8594 0.6572; 0.9049 0.8613 0.9004"}}, "notes_on_the_results": {"doubts": ["In LDA the band with the layers changing roles settled on another way than in r²SCAN+rVV10, so its top (37.2 meV per formula unit) isn't counted as this route's barrier.", "In r²SCAN+rVV10 the band with the layers changing roles turns sharply at its highest image, which thus wasn't climbing when the band ended. So that barrier is only that image's height, and may be no saddle's."]}, "run_times": ["tighter r²SCAN+rVV10 relaxations of the phases in our DFT code, 12 runs (96 atoms): 52 to 149 s each on 8 vCPUs (AMD EPYC, Intel Xeon).", "one route's r²SCAN+rVV10 relaxations and elastic bands in our DFT code, with starts and steps from PET-MAD, 4 runs (96 atoms): 754 to 1,370 s each on 8 vCPUs (AMD EPYC, Intel Xeon).", "a search for paths with PET-MAD, and its r²SCAN+rVV10 saddles in our DFT code, 2 runs (96 atoms): 1,213 to 1,821 s each on 16 vCPUs (AMD EPYC).", "r²SCAN+rVV10 single points in our DFT code, with a search for lower electronic states and Bader charges (96 atoms): 825 s on 16 vCPUs (AMD EPYC).", "the phases, bands and saddle relaxed again in r²SCAN, in our DFT code, with steps from PET-MAD (96 atoms): 1,642 s on 8 vCPUs (AMD EPYC).", "tighter r²SCAN relaxations of the phases in our DFT code (96 atoms): 180 s on 8 vCPUs (AMD EPYC).", "r²SCAN single points in our DFT code, with a search for lower electronic states (96 atoms): 337 s on 16 vCPUs (AMD EPYC).", "the phases, bands and saddle relaxed again in PBEsol, in our DFT code, with steps from PET-MAD (96 atoms): 1,286 s on 8 vCPUs (AMD EPYC).", "tighter PBEsol relaxations of the phases in our DFT code (96 atoms): 129 s on 8 vCPUs (AMD EPYC).", "PBEsol single points in our DFT code, with a search for lower electronic states (96 atoms): 86 s on 16 vCPUs (Intel Xeon).", "the phases, bands and saddle relaxed again in LDA, in our DFT code, with steps from PET-MAD (96 atoms): 1,721 s on 8 vCPUs (AMD EPYC).", "tighter LDA relaxations of the phases in our DFT code (96 atoms): 229 s on 8 vCPUs (Intel Xeon).", "LDA single points in our DFT code, with a search for lower electronic states (96 atoms): 102 s on 16 vCPUs (AMD EPYC).", "HSE06 single points in our DFT code, with a search for lower electronic states (96 atoms): 59 s on one H200.", "r²SCAN+rVV10 single points in our DFT code, with a search for lower electronic states and Berry phases (96 atoms): 1,129 s on 16 vCPUs (AMD EPYC).", "r²SCAN single points in our DFT code, with a search for lower electronic states and Berry phases (96 atoms): 828 s on 16 vCPUs (AMD EPYC).", "PBEsol single points in our DFT code, with a search for lower electronic states and Berry phases (96 atoms): 300 s on 16 vCPUs (AMD EPYC).", "LDA single points in our DFT code, with a search for lower electronic states and Berry phases (96 atoms): 339 s on 16 vCPUs (Intel Xeon).", "r²SCAN+rVV10 single points in our DFT code, with a search for lower electronic states, 3 runs (96 atoms): 92 to 155 s each on 16 vCPUs (AMD EPYC, Intel Xeon).", "HSE06 single points in our DFT code, with a search for lower electronic states (96 atoms): 66 s on one H100."]}